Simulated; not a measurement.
{"formula": "BaSrZn2O2Te2", "space_group": "P3m1", "property": "electric field gradients and quadrupole couplings", "method": {"name": "r²SCAN", "program": "dft", "known_error": "In our tests on 74 crystals, 83 quadrupole couplings of various elements lay typically 10% from the measured ones, and within 25% four times in five, though small ones can be far off."}, "notes": ["The gradients are for atoms at rest. Vzz is the tensor's principal value of largest size. A coupling is the size of eQVzz/h, for the isotope's tabulated quadrupole moment Q (Stone, IAEA, INDC(NDS)-0833, 2021). A site's number counts its element's sites in the structure's order.", "Spin–orbit coupling is left out, which can move the gradients at and beside Te. In our tests it moved some heavy elements' by next to nothing, and Bi's in Bi₂Se₃ by over half.", "The remaining notes are on the crystal's structure and ground state.", "The gap in r²SCAN is typically 20 to 30% too narrow, by our tests.", "With spin–orbit coupling a gap in r²SCAN is usually too narrow, so it needn't be nearer the real one than the gap without."], "structure": {"cell": {"a": 4.253, "c": 12.599}, "sites": [["Ba", "1a", 0, 0, 0], ["Sr", "1b", "1/3", "2/3", 0.5003], ["Zn", "1c", "2/3", "1/3", 0.3066], ["Zn", "1c", "2/3", "1/3", 0.7916], ["O", "1c", "2/3", "1/3", 0.4566], ["O", "1c", "2/3", "1/3", 0.942], ["Te", "1a", 0, 0, 0.7074], ["Te", "1b", "1/3", "2/3", 0.222]], "relaxed_in": "r²SCAN", "starting_structure": "a calculated one from the Open Quantum Materials Database"}, "values": {"sites": {"Ba": {"Vzz_1e21_V_per_m2": 12.4, "asymmetry": 0.0, "isotope": "137Ba", "quadrupole_coupling_size_MHz": 70.9, "highest_NQR_line_MHz": 35.5}, "Sr": {"Vzz_1e21_V_per_m2": 9.16, "asymmetry": 0.0, "isotope": "87Sr", "quadrupole_coupling_size_MHz": 67.5, "highest_NQR_line_MHz": 11.3}, "Zn1": {"Vzz_1e21_V_per_m2": -7.5, "asymmetry": 0.0, "Vzz_axis": "along c (towards a neighbouring O)", "isotope": "67Zn", "quadrupole_coupling_size_MHz": 22.1, "highest_NQR_line_MHz": 6.64}, "Zn2": {"Vzz_1e21_V_per_m2": -6.93, "asymmetry": 0.0, "Vzz_axis": "along c (towards a neighbouring O)", "isotope": "67Zn", "quadrupole_coupling_size_MHz": 20.4, "highest_NQR_line_MHz": 6.13}, "O1": {"Vzz_1e21_V_per_m2": 5.34, "asymmetry": 0.0, "isotope": "17O", "quadrupole_coupling_size_MHz": 3.3, "highest_NQR_line_MHz": 0.991}, "O2": {"Vzz_1e21_V_per_m2": 5.88, "asymmetry": 0.0, "isotope": "17O", "quadrupole_coupling_size_MHz": 3.64, "highest_NQR_line_MHz": 1.09}, "Te1": {"Vzz_1e21_V_per_m2": -9.75, "asymmetry": 0.0}, "Te2": {"Vzz_1e21_V_per_m2": -8.84, "asymmetry": 0.0}}}, "ground_state": {"method": "r²SCAN", "program": "dft", "energy_above_hull_meV_per_atom": 29, "magnetic_order": "none"}, "run_times": {"this_property": ["r²SCAN single point with electric field gradients (8 atoms, 225 k-points): 15 s on 4 vCPUs (AMD EPYC)."]}}